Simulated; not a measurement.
{"formula": "TiTcFeSb", "space_group": "F-43m", "property": "band gap", "method": {"name": "HSE06, without phonons or spin–orbit coupling, but for the values that name the coupling", "program": "dft", "known_error": "In our tests on eight compounds of Cr, Fe, Co or Ni without moments, HSE06's gap was always wider than the measured one, by 0.5 to 2.3 eV, about as much as it lay above plain r²SCAN's."}, "notes": ["The change that spin–orbit coupling makes to the gap is from HSE06 made self-consistent with it.", "The remaining notes are on the crystal's structure and ground state.", "r²SCAN puts the magnetic metals Cr, Fe and Co too low in energy beside many of their compounds, so one that has been made can seem unstable, most of all where that element is among its competing phases."], "structure": {"cell": {"a": 6.152}, "sites": [["Ti", "4a", 0, 0, 0], ["Tc", "4c", 0.25, 0.25, 0.25], ["Fe", "4d", 0.75, 0.75, 0.75], ["Sb", "4b", 0.5, 0.5, 0.5]], "relaxed_in": "r²SCAN", "starting_structure": "a calculated one from the Open Quantum Materials Database"}, "values": {"band_gap_eV": 1.33, "gap_type": "indirect", "valence_top_at": "Γ", "conduction_bottom_at": "X", "least_direct_gap_eV": 1.78, "least_direct_gap_at": "Γ", "band_gap_with_spin_orbit_eV": 1.32, "least_direct_gap_with_spin_orbit_eV": 1.77}, "ground_state": {"method": "r²SCAN", "program": "dft", "energy_above_hull_meV_per_atom": 109, "band_gap_eV": 0.5, "band_gap_with_spin_orbit_eV": 0.49, "magnetic_order": "none"}, "run_times": {"this_property": ["HSE06 single point with band energies (4 atoms, 6×6×6 k-mesh, bands at 1 k-point): 12 s on 16 vCPUs (Intel Xeon).", "HSE06 single point (4 atoms, 4×4×4 k-mesh): 5 s on 16 vCPUs (Intel Xeon).", "HSE06+SOC single point (4 atoms, 4×4×4 k-mesh): 28 s on 16 vCPUs (Intel Xeon).", "Together these used 12 vCPU-minutes."]}}